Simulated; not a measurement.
{"formula": "Zn2FeTaO6", "space_group": "P2_1/m", "property": "magnetic ground state among collinear orders", "method": {"name": "r²SCAN+U (U = 2.5 eV on Fe)", "program": "dft", "known_error": "On oxides and halides with a U in our tests, it told rightly whether a magnet has a net moment or is an antiferromagnet in 158 of 184, missed measured ordered moments by 0.3 μB on average, and gave an order to 10 of 11 that really have none. Its competing phases and elements may have used any of our builds. Put on one zero, their energies agreed within 0.13 meV per atom in nine of ten, but about one magnetic run in fifty ended in another state."}, "notes": ["The moments are spins alone, and a site's is that within a sphere whose radius is about 0.4 of its atom's shortest bond.", "A label such as O3 counts that element's sites, in the structure's order.", "The values with spin–orbit coupling rest on a further run, with no atom moved and the spins started along c. All the others leave it out.", "In our tests on oxides, the gap in r²SCAN with a U missed measured ones by 0.5 eV on average, and was about as often too wide as too narrow."], "caution": "Some of these results are doubtful; see the notes after them.", "values": {"magnetic_order": "antiferromagnetic", "kind_of_order_is_decided_in_this_method": true, "net_moment_μB_per_formula_unit": 0.0, "site_moments_μB": {"Fe": [4.02, -4.02], "O3": [0.07, -0.07], "O4": [0.07, -0.07]}, "with_spin_orbit": {"sizes_of_spin_moments_μB": {"Fe": 4.02}}, "without_it_on_the_same_k_points": {"sizes_of_spin_moments_μB": {"Fe": 4.02}}, "list_of_orders": [{"order": "the ground state's order (spins opposed in all of the Fe–Fe pairs at 3.81 Å, none at 5.19 Å, all at 5.28 Å and all at 7.35 Å)", "energy_meV_per_magnetic_atom": -62}, {"order": "spins opposed in all of the Fe–Fe pairs at 3.81 Å, all at 5.19 Å, none at 5.28 Å and all at 7.35 Å", "energy_meV_per_magnetic_atom": -61}, {"order": "spins opposed in all of the Fe–Fe pairs at 3.81 Å, half at 5.19 Å, half at 5.28 Å and all at 7.35 Å", "energy_meV_per_magnetic_atom": -58}, {"order": "spins opposed in all of the Fe–Fe pairs at 3.81 Å, half at 5.19 Å, half at 5.28 Å and none at 7.35 Å", "energy_meV_per_magnetic_atom": -58}, {"order": "parallel spins", "energy_meV_per_magnetic_atom": 0}]}, "structure": {"cell": {"a": 5.191, "b": 7.609, "c": 5.28, "beta": 90.75}, "sites": [["Zn", "2e", 0.0044, 0.25, 0.4523], ["Zn", "2e", 0.516, 0.25, 0.9819], ["Fe", "2a", 0, 0, 0], ["Ta", "2d", 0.5, 0, 0.5], ["O", "2e", 0.6239, 0.25, 0.5659], ["O", "2e", 0.8852, 0.25, 0.0786], ["O", "4f", 0.1793, 0.0656, 0.6719], ["O", "4f", 0.3337, 0.0646, 0.1788]], "relaxed_in": "r²SCAN+U (U = 2.5 eV on Fe)", "starting_structure": "a calculated one from the Alexandria database"}, "ground_state": {"method": "r²SCAN+U", "program": "dft", "energy_above_hull_meV_per_atom": 85}, "notes_on_the_results": {"notes": ["By their coarse meshes of k-points, the list's energies can be several meV off.", "Spins are opposed in all of the Fe–Fe pairs at 3.80 Å and in none at 5.19 Å.", "This is the lowest state found from 15 collinear starts. The list's distances and energies, per Fe, are from rougher runs with fewer k-points, on the structure relaxed from parallel spins. With the two compared states relaxed and with the full k-points, this state lies 63 meV per Fe below parallel spins. The list leaves out further states, from −56 up."]}}